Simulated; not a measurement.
{"formula": "Nb2Te6I", "space_group": "P2_1/c", "property": "effective masses", "method": {"name": "r²SCAN+rVV10 without spin–orbit coupling or phonons, as the bare bands' conductivity masses, averaged over each edge's carriers at 300 K", "program": "The DFT code and BoltzTraP2 26.3.1", "known_error": "In our tests against HSE06 with spin–orbit coupling, r²SCAN's mean masses were 8% off for the electrons of 12 semiconductors and 13% off for the holes of nine, which were mostly too light."}, "notes": ["A carrier's mass is the harmonic mean over directions.", "The distance to the next band is the least at one k-point, among the states within 0.1 eV of the edge.", "Spin–orbit coupling on its heavy atoms can change the masses markedly.", "The remaining notes are on the crystal's structure and ground state.", "Without spin–orbit coupling, a narrow gap in r²SCAN+rVV10 of a compound of Sb, Te, Hg or Tl can be too wide as well as too narrow."], "caution": "The crystal's structure or ground state is in some doubt; see the notes after the results.", "structure": {"cell": {"a": 9.26, "b": 13.567, "c": 9.673, "beta": 112.33}, "sites": [["Nb", "4e", 0.0244, 0.0247, 0.3686], ["Nb", "4e", 0.3252, 0.5073, 0.3711], ["Te", "4e", 0.0454, 0.0675, 0.9119], ["Te", "4e", 0.1249, 0.6909, 0.2729], ["Te", "4e", 0.1506, 0.1424, 0.6416], ["Te", "4e", 0.2585, 0.6018, 0.0889], ["Te", "4e", 0.4161, 0.5897, 0.6623], ["Te", "4e", 0.4564, 0.1662, 0.0311], ["I", "4e", 0.313, 0.0837, 0.3463]], "relaxed_in": "r²SCAN+rVV10", "starting_structure": "a calculated one from the Materials Project"}, "values": {"electron_mass_mₑ": 1.1, "electron_masses_by_direction_mₑ": {"along b": 0.88, "at 3° from [10−1]": 0.99, "along [101]": 1.5}, "electron_mass_within_layers_mₑ": 1.2, "electron_density_of_states_mass_mₑ": 0.97, "effective_density_of_conduction_states_at_300_K_per_cm3": 2.4e+19, "conduction_bottom_at": "Γ", "distance_to_the_next_conduction_band_eV": 0.0, "hole_mass_mₑ": 1.6, "hole_masses_by_direction_mₑ": {"at 2° from [101]": 0.72, "at 4° from [10−1]": 3.5, "along b": 4.8}, "hole_mass_within_layers_mₑ": 1.2, "hole_density_of_states_mass_mₑ": 3.3, "effective_density_of_valence_states_at_300_K_per_cm3": 1.5e+20, "valence_top_at": "Γ", "distance_to_the_next_valence_band_eV": 0.0}, "ground_state": {"method": "r²SCAN+rVV10", "program": "dft", "energy_above_hull_meV_per_atom": 0, "magnetic_order": "none"}, "notes_on_the_results": {"notes": ["The remaining notes are on the crystal's structure and ground state.", "The ground state's band edges weren't searched for again with spin–orbit coupling, so its gap with that may be too wide."]}, "run_times": {"this_property": ["r²SCAN+rVV10 single point with band energies, 6 runs (36 atoms, 24 k-points): from 53 s (bands at 20 k-points) to 11 min (bands at 320 k-points) on 16 vCPUs (Intel Xeon), summing to 30 min.", "BoltzTraP2, band interpolation and Boltzmann transport (36 atoms, 11 bands, 598 irreducible k-points): 5 s on 4 vCPUs (AMD EPYC).", "Together these used 7.9 vCPU-hours."]}}